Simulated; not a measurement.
{"formula": "Ag2CdF4", "space_group": "Cmmm", "property": "effective masses", "method": {"name": "r²SCAN without spin–orbit coupling or phonons, as the bare bands' conductivity masses, averaged over each edge's carriers at 300 K", "program": "The DFT code and BoltzTraP2 26.3.1"}, "notes": ["A carrier's mass is the harmonic mean over directions.", "The distance to the next band is the least at one k-point, among the states within 0.1 eV of the edge.", "The remaining notes are on the crystal's structure and ground state.", "r²SCAN puts Cu's and Ag's filled d levels too high, so such a compound's gap is typically 1 to 2 eV too narrow, and can close."], "caution": "Some of these results are doubtful; see the notes after them.", "structure": {"cell": {"a": 6.902, "b": 9.93, "c": 3.487}, "sites": [["Ag", "4e", 0.25, 0.25, 0], ["Cd", "2c", 0.5, 0, 0.5], ["F", "4g", 0.2951, 0, 0], ["F", "4j", 0, 0.2766, 0.5]], "relaxed_in": "r²SCAN", "starting_structure": "a calculated one, made by putting other elements into a structure from the Materials Project or the Crystallography Open Database and relaxing it with the learned potential PET-OMat"}, "values": {"electron_mass_mₑ": 0.5, "electron_masses_by_direction_mₑ": {"along c": 0.48, "along b": 0.49, "along a": 0.53}, "electron_density_of_states_mass_mₑ": 0.5, "effective_density_of_conduction_states_at_300_K_per_cm3": 8.8e+18, "conduction_bottom_at": "Γ", "distance_to_the_next_conduction_band_eV": 4.62, "hole_mass_mₑ": 1.7, "hole_masses_by_direction_mₑ": {"along c": 1.1, "along a": 1.2, "along b": 22}, "hole_density_of_states_mass_mₑ": 6.0, "effective_density_of_valence_states_at_300_K_per_cm3": 3.7e+20, "valence_top_at": "Γ", "distance_to_the_next_valence_band_eV": 0.04}, "ground_state": {"method": "r²SCAN", "program": "dft", "energy_above_hull_meV_per_atom": 83, "magnetic_order": "none"}, "notes_on_the_results": {"notes": ["The gap of these bands, 0.92 eV, is well under HSE06's with spin–orbit coupling, 2.32, so their edges may be other states than the real ones, or have other shapes."], "on_the_method": {"known_error": "These bands' gap is far from HSE06's, which our tests don't cover, and a light band's mass can then be off by a factor of two or more."}}, "run_times": {"this_property": ["r²SCAN single point with band energies, 2 runs (7 atoms, 225 k-points): 11 s (bands at 4 k-points) and 17 s (bands at 80 k-points) on 4 vCPUs (Intel Xeon).", "r²SCAN single point with band energies, 4 runs (7 atoms, 225 k-points): from 5 s (bands at 320 k-points) to 7 s (bands at 251 k-points) on 16 vCPUs, summing to 25 s.", "BoltzTraP2, band interpolation and Boltzmann transport (7 atoms, 3 bands, 587 irreducible k-points): 30 s on 4 vCPUs (AMD EPYC).", "Together these used 11 vCPU-minutes."]}}